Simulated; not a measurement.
{"formula": "Ce2SnBr8", "space_group": "C2/m", "property": "Mössbauer parameters", "of": {"nucleus": "119Sn"}, "method": {"name": "r²SCAN+rVV10", "program": "dft", "known_error": "In our tests its isomer shifts missed 27 measured ones by 0.12 mm/s on average, and its splittings were typically a quarter off, and too large for tin(II)."}, "notes": ["The parameters are for atoms at rest. Velocities are for the γ ray of 23.87 keV. The splitting has the sign of eQVzz, for the excited level's tabulated quadrupole moment Q of −132 mb (Stone, IAEA, INDC(NDS)-0833, 2021).", "The hyperfine field rests on the calculated magnetic order, leaves out its orbital and dipolar parts, and isn't given as a value. At Sb in Pd₂MnSb it was 15% too large (Phys. Rev. C 13, OSTI 7362589).", "The isomer shift is against CaSnO₃ or SnO₂, from the density at the nucleus by a straight line that is fitted to the measured shifts of 27 sites. How well it ranks similar crystals hasn't been tested.", "Spin–orbit coupling is left out, which can move the gradients at and beside Ce and Sn. In our tests it moved some heavy elements' by next to nothing, and Bi's in Bi₂Se₃ by over half.", "The gradients are those of the magnetic state, whose order, uneven filling of the orbitals or slight distortion can give a site a gradient or an asymmetry that the structure's symmetry forbids.", "The remaining notes are on the crystal's structure and ground state.", "r²SCAN leaves the 4f electron of trivalent Ce at the Fermi level, which can make an insulator a metal. A partly filled 4f shell has several states in r²SCAN, and a calculation can end in one that is up to 0.1 eV per atom above the lowest.", "r²SCAN+rVV10 can choose the wrong magnetic order, or give one to a crystal that really has none."], "caution": "The crystal's structure or ground state is in some doubt; see the notes after the results.", "values": {"sites": {"Sn": {"isomer_shift_mm_per_s": 4.23, "quadrupole_splitting_mm_per_s": -0.52, "Vzz_1e21_V_per_m2": 6.21, "asymmetry": 0.11, "Vzz_axis": "at 77° to its shortest bond (to Br)", "contact_hyperfine_field_T": null}}}, "structure": {"cell": {"a": 21.665, "b": 4.215, "c": 7.72, "beta": 91.18}, "sites": [["Ce", "4i", 0.3397, 0, 0.6693], ["Sn", "2a", 0, 0, 0], ["Br", "4i", 0.1093, 0, 0.5464], ["Br", "4i", 0.1382, 0, 0.0411], ["Br", "4i", 0.2631, 0, 0.3131], ["Br", "4i", 0.4819, 0, 0.7376]], "relaxed_in": "r²SCAN+rVV10", "starting_structure": "a calculated one from the Alexandria database"}, "ground_state": {"method": "r²SCAN+rVV10", "program": "dft", "energy_above_hull_meV_per_atom": 38, "magnetic_order": "antiferromagnetic", "kind_of_order_is_decided_in_this_method": false}, "notes_on_the_results": {"notes": ["At Sn the calculation gives a contact hyperfine field of size 0.6 T.", "By Löwdin's projections, Sn's valence shell holds 1.97 s and 1.44 p electrons, of which the p orbital along the axis of Vzz holds 0.43 electrons, and the two across it 0.50 each on average. These counts move charge from anions to cations, so they compare only between sites with like neighbours, and to about 0.03 electron. In our tests an imbalance of under 0.2 electron followed the gradient poorly. In a few test crystals an s electron was worth about +3.6 mm/s of shift, and a p electron −0.4.", "The remaining notes are on the crystal's structure and ground state.", "The magnetic order is undecided, since the states that were compared may fill their orbitals differently.", "In its magnetic order, a distortion shifts atoms by up to 0.01 Å, which is averaged out in the structure that is given.", "Beside the open 4f shell of trivalent Ce, the gap in r²SCAN+rVV10 usually opens at the 4f levels, and one of this size was typically a third of HSE06's in our tests."]}, "run_times": {"this_property": ["r²SCAN+rVV10 single point with electric field gradients (22 atoms, 64 k-points, spin-polarised): 16 min on 16 vCPUs (Intel Xeon).", "r²SCAN+rVV10 single point (22 atoms, 64 k-points, spin-polarised): 3.8 min on 16 vCPUs (AMD EPYC).", "Together these used 5.2 vCPU-hours."]}}